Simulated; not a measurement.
{"formula": "K2CdBr3Cl", "space_group": "Immm", "property": "electric field gradients and quadrupole couplings", "method": {"name": "r²SCAN+rVV10", "program": "dft", "known_error": "In our tests on 74 crystals, 83 quadrupole couplings of various elements lay typically 10% from the measured ones, and within 25% four times in five, though small ones can be far off."}, "notes": ["The gradients are for atoms at rest. Vzz is the tensor's principal value of largest size. A coupling is the size of eQVzz/h, for the isotope's tabulated quadrupole moment Q (Stone, IAEA, INDC(NDS)-0833, 2021). A site's number counts its element's sites in the structure's order.", "The remaining notes are on the crystal's structure and ground state.", "The gap of a halide in r²SCAN+rVV10 is typically 25 to 35% too narrow, by our tests."], "values": {"sites": {"K": {"Vzz_1e21_V_per_m2": -0.68, "asymmetry": 0.36, "isotope": "39K", "quadrupole_coupling_size_MHz": 0.997, "highest_NQR_line_MHz": 0.509}, "Cd": {"Vzz_1e21_V_per_m2": -2.91, "asymmetry": 0.57}, "Br1": {"Vzz_1e21_V_per_m2": 21.1, "asymmetry": 0.21, "isotope": "79Br", "quadrupole_coupling_size_MHz": 157, "highest_NQR_line_MHz": 79.3}, "Br2": {"Vzz_1e21_V_per_m2": 15.3, "asymmetry": 0.06, "isotope": "79Br", "quadrupole_coupling_size_MHz": 115, "highest_NQR_line_MHz": 57.3}, "Cl": {"Vzz_1e21_V_per_m2": 10.8, "asymmetry": 0.23, "Vzz_axis": "along a (towards a neighbouring Cd)", "isotope": "35Cl", "quadrupole_coupling_size_MHz": 21.3, "highest_NQR_line_MHz": 10.8}}}, "structure": {"cell": {"a": 5.177, "b": 5.404, "c": 16.321}, "sites": [["K", "4i", 0, 0, 0.364], ["Cd", "2a", 0, 0, 0], ["Br", "2d", 0.5, 0, 0.5], ["Br", "4i", 0, 0, 0.1674], ["Cl", "2b", 0, 0.5, 0.5]], "relaxed_in": "r²SCAN+rVV10", "starting_structure": "a calculated one from the Alexandria database"}, "ground_state": {"method": "r²SCAN+rVV10", "program": "dft", "energy_above_hull_meV_per_atom": 48, "magnetic_order": "none"}, "notes_on_the_results": {"notes": ["By Löwdin's projections, Cl's p orbital along the axis of Vzz holds 1.82 electrons, and the two across it 1.96 each on average. These counts move charge from anions to cations, so they compare only between sites with like neighbours, and to about 0.03 electron. In our tests an imbalance of under 0.2 electron followed the gradient poorly."]}, "run_times": {"this_property": ["r²SCAN+rVV10 single point with electric field gradients (7 atoms, 200 k-points): 27 s on 4 vCPUs (Intel Xeon).", "r²SCAN+rVV10 single point (7 atoms, 200 k-points): 33 s on 4 vCPUs (Intel Xeon).", "Together these used 4.0 vCPU-minutes."]}}